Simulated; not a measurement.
{"film": "amorphous In–Zn oxide (In:Zn = 2:1)", "defect": "one added H", "method": "Plane-wave PAW DFT in VASP 6.6.1, with the potentials In_d, Ga_d_GW, Zn, O and H, at 450 eV, in a periodic amorphous cell of about 72 metal atoms, made self-consistent at the one k-point (¼, ¼, ¼). Each run begins with a rough one in PBEsol, which in a charged cell gives a BRMIX warning, as it starts from neutral atoms. Every run is a single point at a structure that r²SCAN relaxed in our DFT code, in a cell that a learned potential had quenched. A defect's structure is a minimum from a search about one site. It needn't be the lowest there, nor its charge the stable one. The cell has one defect for about 100 O, and a uniform background cancels any charge. Its O are matched to the perfect film's by the least movement, which also names any vacant site, and a distance from the defect is from the nearest of that site and its H. r²SCAN and LAK are meta-GGAs, and HSE06 is a screened hybrid. A shift is a core electron's binding energy, as XPS sees it, less its element's mean in the perfect cell. An initial-state shift has no hole, and is that of the depth of r²SCAN's 1s level, for the metals too. A shift with the hole comes from the cost in total energy of taking an electron from one atom's O 1s, In 3d, Ga 2p or Zn 2p shell and out of the cell, while the valence electrons relax, without spin, and the atoms and the other core electrons are held. That cost less the 1s level's depth is set against its mean over eight O, or two atoms of that metal, drawn at random from the perfect cell, and the difference is added to the initial-state shift. A defect's cell is aligned with the perfect one on the levels of the half of the atoms that lie furthest from the defect. The atoms described are any hydroxyl's O, the nearest metal to any H on metal and, where electrons are trapped, the nearby metal or pair of metals whose spheres gain most s electrons in r²SCAN. Beside an H, those must also match the metals that hold the electrons in our DFT code. If that leaves no O or no metal, the most changed one is added, which is that within 4 Å whose 1s level the defect moves most, up or down. In, Ga and Zn count as bonded to O within 2.65, 2.35 and 2.5 Å, and to H within 2.45, 2.2 and 2.25, and H to O within 1.3.", "film's_making": "The film is modelled by 8 cubic, periodic and stoichiometric cells of 168 atoms, with no surface and no hydrogen of their own. A learned potential cooled each from a melt, at 30 K/ps from 1,900 to 700 K, at no pressure. Most compositions were cooled more slowly, but those like this one then tend to crystallise. r²SCAN relaxed the cells to zero pressure, though a cube keeps a shear stress of about 1 GPa, and aged them: it put a vacancy (neutral, and +2) or a proton at each O, or a hydride beside each metal atom, relaxed, undid that and relaxed again, and kept any form that was over 0.04 eV lower with no O–O or metal–metal bond. A wider search can still find lower ones. A sputtered or ALD film isn't made so, and its structure may differ.", "known_errors": "An initial-state shift can have the wrong sign beside a defect: in our first 450 or so defects, r²SCAN's hole added 0.4 to 1.0 eV at a hydroxyl, and took 0.3 to 1.0 eV from a metal with trapped electrons, 0.2 ± 0.1 from a hydride's metal and 0.1 ± 0.2 from an O beside a vacancy. Beside a charged defect that was alone, with no free carriers, the shifts would be roughly 0.2 eV higher for each positive charge and lower for each negative one, which can be 100% of them, and that isn't added. The few drawn atoms leave the zero of the shifts with a hole unsure by about 0.04 eV, or 8% of a shift of 0.5 eV. In five defects' cells, a cutoff of 600 eV or four k-points moved r²SCAN's shifts by at most 0.01 eV, or 2% of their mean size. Between gases, such shifts were within about 5% of those of PySCF with all electrons, though each metal had only two or three gases. No larger cell was tried, and no second code has repeated a film.", "lab_check": "Against hydroxyls' measured O 1s shifts in eight crystalline hydroxides and oxyhydroxides, r²SCAN's were 14% (0.16 eV) off on average, mostly too small, which passes our bar of 25%. LAK's and HSE06's were 12% off. In amorphous InGaZnO₄, ZnGa₂O₄ and ZnAl₂O₄, seven separations of O 1s from a metal's line, less the same in that metal's own oxide, were 92% (0.23 eV) off in r²SCAN, which misses that bar, though the sources themselves scatter by 0.1 to 0.3 eV. The shifts of metal–metal bonds in GaSe and InSe had the right sign and were 33% too small, but are too few for a test. No shift at a vacancy or a hydride was checked.", "series": "XPS shifts: added H atoms in amorphous In–Zn oxide (In:Zn = 2:1)", "cell": {"name": "cell 3, site 156", "atoms_with_no_defect": "In48 Zn24 O96", "side_Å": 13.03, "film's_density_g/cm³": 6.48}, "charge": "−1", "hydrogen_is": "a hydroxyl", "atoms_within_4_Å_of_the_defect_or_described_below,_by_their_numbers_in_this_cell,_xyz_in_Å": "H 168: 0.00 0.00 0.00; O 151: -0.90 -0.28 0.28; In 31: 1.21 1.37 -1.15; In 18: -0.57 -2.41 0.51; Zn 69: -1.70 1.33 1.32; O 156: 0.09 2.35 0.93; In 17: -2.70 -0.16 -1.17; O 98: 0.80 -2.67 -1.11; O 116: 0.84 -2.01 2.09; Zn 50: 2.37 -0.90 2.03; Zn 63: 2.27 -1.60 -1.82; O 165: -1.99 -2.44 -1.12; Zn 56: -0.55 -1.09 3.15; O 158: -0.19 2.16 -2.67; O 126: -1.71 -0.30 -2.99; O 154: -1.08 0.78 3.20; O 119: -3.44 0.14 0.79; O 90: -2.71 1.97 -1.13; O 130: 3.14 0.16 -1.75; O 121: 1.00 -0.90 -3.36; In 32: -0.59 -2.23 -2.90; O 81: -2.02 -2.25 2.38; In 21: 0.62 2.26 3.06; O 164: 2.23 0.69 3.14", "about_this_form": ["In r²SCAN this form's highest filled level lies over the conduction edge or within 0.3 eV of it, so in a larger cell the band may take its electrons.", "The perfect film here is a lower form of the cell, to which the search for this defect led, though the drawn atoms are the first form's.", "Its H is bonded as at charge +1, and metals nearby trap the two further electrons. Except in Ga-rich films with no In, such forms nearly always lie over their site's form at +1 in HSE06, even with the Fermi level at the conduction edge."], "atoms": [{"line": "O 1s of atom 151", "is": "a hydroxyl's O", "neighbours_(and_how_many_O_each_metal_has)": "Zn at 2.08 Å (5 O), In at 2.17 Å (6 O), In at 2.32 Å (6 O); H at 0.981 Å", "from_the_defect_Å": 0.98, "in_the_perfect_film": "Zn at 2.09 Å (5 O), In at 2.13 Å (5 O), In at 2.18 Å (6 O), In at 2.19 Å (6 O)", "moved_from_there_Å": 0.4, "initial-state_shift_in_r²SCAN_eV": 0.9, "of_which_the_change_from_the_perfect_film_eV": 0.92, "shift_with_the_hole_eV": {"r²SCAN": 1.17, "LAK": 1.21, "HSE06": 1.07}}, {"line": "In 3d of atom 31", "is": "a metal with a share of the trapped electrons", "neighbours": "O at 2.08, 2.22, 2.36 and 2.56 Å; nearest metal Zn at 3.11 Å", "from_the_defect_Å": 2.16, "in_the_perfect_film": "O at 2.10, 2.13, 2.17, 2.17 and 2.19 Å; nearest metal In at 3.18 Å", "moved_from_there_Å": 0.65, "s_electrons_gained_in_r²SCAN": 0.23, "initial-state_shift_in_r²SCAN_eV": 0.51, "of_which_the_change_from_the_perfect_film_eV": 0.36, "shift_with_the_hole_eV": {"r²SCAN": -0.68, "LAK": -0.71, "HSE06": -0.85}}], "other_atoms_within_4_Å": {"columns": "the atom (and its neighbours), its distance from the defect in Å, its initial-state shift in r²SCAN, and the change in that from the perfect film, in eV", "rows": ["In 18 (6 O) 2.53 0.21 0.06", "Zn 69 (5 O) 2.53 -0.41 -0.03", "O 156 (In3Zn) 2.53 0.18 -0.04", "In 17 (6 O) 2.95 -0.28 0.24", "O 98 (In3Zn) 3.01 -0.22 0.10", "O 116 (In2Zn2, was InZn2) 3.02 0.30 0.28", "Zn 50 (3 O, was 4 O) 3.25 0.91 0.80", "Zn 63 (5 O) 3.32 -0.42 -0.13", "O 165 (In4) 3.34 0.41 0.00", "Zn 56 (4 O) 3.38 -0.04 0.16", "O 158 (In3Zn) 3.44 0.20 -0.06", "O 126 (In4) 3.45 -0.38 -0.01", "O 154 (In2Zn2) 3.47 -0.18 -0.05", "O 119 (In2Zn2) 3.53 -0.19 -0.02", "O 90 (InZn2) 3.54 -0.73 0.08", "O 130 (In2Zn2, was InZn3) 3.60 0.26 0.01", "O 121 (In3Zn) 3.62 -0.59 -0.24", "In 32 (6 O) 3.71 0.02 -0.18", "O 81 (In3Zn) 3.85 0.41 0.17", "In 21 (6 O) 3.85 -0.34 0.04", "O 164 (In2Zn2) 3.91 0.21 0.07"]}, "initial-state_shifts_in_r²SCAN_of_the_cell's_95_O_other_than_a_hydroxyl's": {"mean_change_from_the_perfect_film_of_the_13_within_4_Å_eV": 0.02, "greatest_eV": {"here": 0.9, "at_the_same_sites_in_the_perfect_film": 0.8}, "number_over_+0.8_eV": {"here": 2, "at_the_same_sites_in_the_perfect_film": 0}}, "rough_addition_to_the_shifts_beside_the_defect_if_it_were_alone,_with_no_background_or_free_carriers,_as_a_point_charge_in_the_film's_calculated_static_permittivity_eV": -0.18, "mean_seconds_for_one_hole_on_16_vCPUs,_with_the_last_two_starting_from_r²SCAN's_orbitals": {"the start in PBEsol": 186, "r²SCAN": 354, "LAK": 434, "HSE06": 1878}, "run_times": ["r²SCAN ground state, with core levels and field gradients, in VASP, 2 runs (168 to 169 atoms): 729 to 848 s each on 16 vCPUs (AMD EPYC).", "single points with a core hole in r²SCAN, then LAK, then HSE06, in VASP, 2 runs (169 atoms): 2,314 to 3,395 s each on 16 vCPUs (Intel Xeon).", "LAK ground state, with core levels and field gradients, in VASP (169 atoms): 694 s on 16 vCPUs (AMD EPYC).", "HSE06 ground state, with core levels and field gradients, in VASP (169 atoms): 2,457 s on 16 vCPUs (Intel Xeon)."]}